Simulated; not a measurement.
{"property": "XPS core-level shifts at a defect", "host": "4H-SiC", "formula": "SiC", "space_group": "P6_3mc", "defect": "an interstitial Ir", "symbol": "Ir_i(-1)", "charge": -1, "series": ["Core-level shifts of Ir in 4H-SiC", "Core-level shifts of the host's atoms around an interstitial guest in 4H-SiC"], "method": "Every value is calculated by DFT, and not measured, in the plane-wave PAW program VASP 6.6.1. The cell has 160 sites, on a lattice from r²SCAN in our DFT code, with one mean-value k-point, a cutoff of 410 eV and the PAW files C, Ir and Si_GW. The start is the lowest state of this charge in an earlier search of many sites, shapes and spins, in r²SCAN and HSE06. Its relaxation is in the meta-GGA r²SCAN, as a closed shell. That state's bonds, charges and core levels are used to choose at most three atoms, within 5.5 Å of the defect. On that structure, r²SCAN, the screened hybrid HSE06 and the GGA PBEsol give each one's binding energy as the difference of two total energies (ΔSCF), without and with a whole core hole. Its electron leaves the cell, the valence electrons relax, and the atoms and the other core electrons are held. The hole has no spin, and there is no spin–orbit coupling. Such an energy holds a constant of the PAW file, so only its shift is given, from a reference in the same supercell. Our own code aligns each cell with the perfect one by its far atoms' core levels, and takes out the potential of a charged defect's images, as Kumagai and Oba's point charges (Phys. Rev. B 89, 195205) in the crystal's calculated static permittivity. Bader charges are from critic2, with the smooth valence density summed in the whole density's basins, so they can differ from all-electron ones. The warm-ups start from neutral atoms' density, which in a charged cell draws a harmless warning from VASP's mixer (BRMIX).", "definitions": "A positive shift is to a higher binding energy. It's that between two peaks of one sample, with one Fermi level, in the limit of few defects. A defect that moves the Fermi level also moves all the peaks together, which isn't counted. A charged defect's own potential is counted, with no screening by free carriers or by a nearby defect of the other sign. The initial-state part is from the Kohn–Sham core level in the ground state, and the screening part is the rest, which is negative where the electrons screen the hole better than at the reference. The final state is the one that an SCF with a closed shell reached, and there are no satellites, widths or intensities. Few atoms lie beside a dilute defect, so a shift doesn't show that its peak could be seen. A small v is a vacancy.", "lab_check": "This method missed its lab check, whose mark was a mean miss of 25%. On 36 shifts of a host's atom with one or two known bonds changed, r²SCAN's mean miss was 0.63 eV, or 56% of the measured shifts' mean size (59% in HSE06 and 52% in PBEsol). Of the 34 that were measured at 0.3 eV or more, it gave 33 the right sign and 1 almost no shift, but it gave the smaller shift of Si–H in silicon the wrong sign. All are lines of O, C, Si, Ge or As, so no metal's line was checked, and none was measured at a lone defect in a bulk crystal. They are of the same bond at a surface, at an interface or in a film, where its strain, screening and charge differ. Our shift was too large in 13 of the 14 where our defect was charged (mostly O–H), and too small in 15 of the 22 where it was neutral. On 6 shifts between two forms of a guest, mostly in heavily doped or implanted samples, r²SCAN's mean miss was 2.55 eV (89%), with every sign right. Most of that miss is from two shifts in SiO₂ between forms of opposite charge, which it made about 2.5 times too large.", "known_error": "In our tests in r²SCAN, a cell about twice as large moved 35 shifts at 16 charged defects by a mean 0.02 eV (1.5% of their mean size) and at most 0.08, and 12 shifts at 6 neutral ones by a mean 0.04 eV (6%) and at most 0.15, at a deep defect in silicon. A cutoff of 600 eV with harder PAW files for the light elements moved 20 shifts by a mean 0.01 eV (0.7%). Like atoms' core levels in the perfect cells differ by up to 0.04 eV, and mostly by under 0.01, so a shift of under 0.1 eV means little. Searching 47 defects again, with three times the random moves, found a state that was over 0.1 eV lower at 5 of their 154 stable charges (3%), all in oxides.", "notes": ["Ir's PAW file holds its 5s and 5p shells frozen. It wasn't tested, but in our tests on gas molecules such files made W's and Pt's 4f shifts 31 and 4% larger than all-electron ΔSCF's in PySCF.", "In our tests on a few gas molecules, the frozen core of this PAW file for Si made Si 2p shifts about 10% larger than all-electron ΔSCF's in PySCF with bonds to F or Cl, and about 20% with bonds to O."], "lines": [{"line": "Ir 4f", "atom": "Ir1", "which": "the defect's own Ir", "neighbours_in_r²SCAN": "4 C at 2.02 to 2.24 Å and 6 Si at 2.15 to 2.59 Å", "Bader_charge_in_r²SCAN_e": -1.29, "against": "the line of Ir_Si(+1) in the same crystal", "shift_eV": {"r²SCAN": -2.65, "HSE06": -2.97, "PBEsol": -2.33}, "agreement_between_methods": "The three methods agree on the sign. They span 0.64 eV, or 24% of their mean size.", "parts_in_r²SCAN_eV": {"initial_state": -2.62, "screening": -0.03}, "alignment_and_images_included_in_r²SCAN_eV": -0.55, "reference_sites_in_r²SCAN": [{"neighbours": "4 C at 1.98 to 1.99 Å", "Bader_charge_e": 0.6}]}, {"line": "Si 2p", "atom": "Si4", "which": "the Si whose bonds the defect changes most, or one of several such, which is on or near a site of its own, 2.2 Å from the nearest part of the defect", "neighbours_in_r²SCAN": "3 C at 1.84 to 2.03 Å and 1 Ir at 2.15 Å", "Bader_charge_in_r²SCAN_e": 2.53, "against": "the line of Si on the same kind of site in the perfect crystal", "shift_eV": {"r²SCAN": -0.98, "HSE06": -0.93, "PBEsol": -0.87}, "shift_from_the_mean_line_of_all_its_sites_eV": {"r²SCAN": -1.0, "HSE06": -0.95, "PBEsol": -0.89}, "agreement_between_methods": "The three methods agree on the sign. They span 0.11 eV, or 12% of their mean size.", "parts_in_r²SCAN_eV": {"initial_state": -0.6, "screening": -0.38}, "alignment_and_images_included_in_r²SCAN_eV": -0.2, "reference_sites_in_r²SCAN": [{"is_this_atom's": true, "share": 0.5, "neighbours": "4 C at 1.88 to 1.89 Å", "Bader_charge_e": 2.74, "shift_from_the_mean_eV": -0.02}, {"share": 0.5, "neighbours": "4 C at 1.89 to 1.90 Å", "Bader_charge_e": 2.73, "shift_from_the_mean_eV": 0.02}]}, {"line": "C 1s", "atom": "C3", "which": "the C whose bonds the defect changes most, or one of several such, which is on or near a site of its own, 2.1 Å from the nearest part of the defect", "neighbours_in_r²SCAN": "3 Si at 1.76 to 1.88 Å and 1 Ir at 2.08 Å", "Bader_charge_in_r²SCAN_e": -2.35, "against": "the line of C on the same kind of site in the perfect crystal", "shift_eV": {"r²SCAN": -1.24, "HSE06": -1.27, "PBEsol": -1.12}, "shift_from_the_mean_line_of_all_its_sites_eV": {"r²SCAN": -1.27, "HSE06": -1.29, "PBEsol": -1.15}, "agreement_between_methods": "The three methods agree on the sign. They span 0.15 eV, or 12% of their mean size.", "parts_in_r²SCAN_eV": {"initial_state": -0.91, "screening": -0.33}, "alignment_and_images_included_in_r²SCAN_eV": -0.2, "reference_sites_in_r²SCAN": [{"is_this_atom's": true, "share": 0.5, "neighbours": "4 Si at 1.88 to 1.90 Å", "Bader_charge_e": -2.73, "shift_from_the_mean_eV": -0.03}, {"share": 0.5, "neighbours": "4 Si at 1.89 Å", "Bader_charge_e": -2.73, "shift_from_the_mean_eV": 0.03}]}], "structure_in_r²SCAN": {"shape": "One Ir lies between the sites, with 4 C at 2.02 to 2.24 Å and 6 Si at 2.15 to 2.59 Å. Of the host's other atoms, these have drawn apart: Si–C from 1.88 to 2.77 Å.", "largest_force_eV_per_Å": 0.03, "triplet_above_the_closed_shell_at_this_structure_and_k_point_eV": 1.77, "nearest_and_most_shifted_atoms": {"columns": "atom, x, y and z (Å from the defect's middle), Bader charge (e), and initial-state shift (eV; C 1s, Ir 4f and Si 2p) from its own site in the perfect crystal, or for one of the defect's own atoms from its reference", "rows": ["Ir1 0.000 0.000 0.000 -1.29 -2.62", "C2 -1.516 -0.878 0.998 -2.37 +0.01", "C3 0.627 0.361 -1.949 -2.35 -0.91", "Si4 -1.637 -0.948 -1.032 +2.53 -0.60", "C5 0.321 2.058 0.824 -2.54 -0.06", "C6 1.943 -0.750 0.827 -2.54 -0.06", "Si7 -1.377 1.072 1.485 +2.63 -0.20", "Si8 0.242 -1.727 1.487 +2.64 -0.21", "Si9 0.320 2.043 -1.180 +2.72 -0.49", "Si10 1.931 -0.745 -1.179 +2.72 -0.48", "Si11 1.848 1.069 1.460 +2.71 -0.28", "C12 -2.940 0.127 -1.752 -2.76 -0.28", "C13 -1.355 -2.614 -1.751 -2.77 -0.29", "C14 0.240 -3.448 0.789 -2.75 -0.29", "C15 -2.870 1.929 0.788 -2.75 -0.28", "C16 -1.289 2.815 -1.741 -2.74 -0.27", "Si17 0.266 0.152 -3.663 +2.75 -0.80", "Si18 -2.960 -1.710 1.478 +2.79 -0.62", "C19 1.860 2.900 -1.736 -2.75 -0.55", "C20 3.444 0.159 -1.736 -2.75 -0.55", "Si21 0.247 3.741 1.430 +2.77 -0.52", "Si22 3.365 -1.654 1.434 +2.77 -0.50"]}, "references": {"Ir_Si(+1)": "One Ir lies on a 4-fold site of Si, with 4 C at 1.98 to 1.99 Å. The site of Si that holds Ir is of kind 1 of 2, which has 4 C at 1.88 to 1.89 Å in the perfect crystal."}, "primitive_cell_Å": ["3.0779 0.0000 0.0000", "-1.5390 2.6655 0.0000", "0.0000 0.0000 10.0772"], "supercell_matrix": [[0, 4, 0], [2, -1, -1], [-5, -2, 0]], "nearest_image_Å": 12.3}, "run_times": ["r²SCAN relaxation in VASP, with core levels and a triplet's single point, 2 runs (160 to 161 atoms): 465 to 643 s each on 16 vCPUs (AMD EPYC).", "r²SCAN relaxation of the perfect cell in VASP, with core levels and Bader charges (160 atoms): 369 s on 16 vCPUs (AMD EPYC).", "r²SCAN single point in VASP, and its Bader charges in critic2, 3 runs (160 to 161 atoms): 154 to 228 s each on 16 vCPUs (AMD EPYC).", "r²SCAN single points without a core hole and with each, in VASP, from a semilocal warm-up, 4 runs (160 to 161 atoms): 244 to 752 s each on 16 vCPUs (AMD EPYC, Intel Xeon).", "HSE06 single point without a core hole, in VASP, from a semilocal warm-up, 3 runs (160 to 161 atoms): 508 to 651 s each on 16 vCPUs (AMD EPYC, Intel Xeon).", "HSE06 single point with a core hole, in VASP, from a semilocal warm-up, 8 runs (160 to 161 atoms): 397 to 959 s each on 16 vCPUs (AMD EPYC, Intel Xeon).", "PBEsol single points without a core hole and with each, in VASP, from a semilocal warm-up, 4 runs (160 to 161 atoms): 138 to 333 s each on 16 vCPUs (AMD EPYC).", "PBEsol single point without a core hole, in VASP, from a semilocal warm-up (160 atoms): 72 s on 16 vCPUs (AMD EPYC)."]}